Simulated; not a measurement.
{"formula": "TiW", "space_group": "Cmmm", "property": "Bader charges", "method": {"name": "r²SCAN, with Bader's analysis of the density", "program": "our DFT code", "known_error": "In our tests on over 100 crystals, our DFT code's and VASP's mean charges of an element differed by 0.01 e in the median, and by about 0.3 e at most, in perchlorates, where our DFT code's match a calculation with all the electrons."}, "notes": ["A Bader charge is not an oxidation state: in a salt it's usually smaller, and in an alloy it also counts how the atoms share the space.", "Our own script averages the atoms' charges, and gives any maximum of the density on a bond between two like atoms of a non-metal or metalloid to those atoms.", "Electrons between the atoms, as in an electride, count as an atom's unless the density has a maximum there.", "The values leave out spin–orbit coupling."], "caution": "The crystal's structure or ground state is in some doubt; see the notes after the results.", "structure": {"cell": {"a": 3.172, "b": 4.519, "c": 4.466}, "sites": [["Ti", "2a", 0, 0, 0], ["W", "2c", 0.5, 0, 0.5]], "relaxed_in": "r²SCAN", "starting_structure": "a calculated one from the Materials Project"}, "values": {"mean_charges_e": {"Ti": 1.02, "W": -1.02}, "mean_basin_volumes_Å3": {"Ti": 11.0, "W": 21.0}}, "ground_state": {"method": "r²SCAN", "program": "our DFT code", "energy_above_hull_meV_per_atom": 68, "magnetic_order": "ferromagnetic", "kind_of_order_is_decided_in_this_method": false}, "notes_on_the_results": {"notes": ["The remaining notes are on the crystal's structure and ground state.", "Another structure of this formula, one from OQMD in space group Cmmm too but with its atoms arranged differently, lies 23 meV per atom below the crystal.", "The magnetic order is undecided, since the lowest states are too close to rank with confidence. DFT often gives a metal weak moments that the real one lacks, so this one's may not be real.", "The moments vanish in a run with spin–orbit coupling, so the magnetic order that is given may exist only without it."]}, "run_times": {"this_property": ["Our DFT code, r²SCAN single point with Bader charges (2 atoms, 6,912 k-points, spin-polarised): 46 s on 4 vCPUs (AMD EPYC)."]}}